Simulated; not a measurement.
{"formula": "LaAg3Au", "space_group": "I4mm", "property": "plasma frequency and Fermi velocity", "method": {"name": "r²SCAN", "program": "The DFT code and BoltzTraP2 26.3.1", "known_error": "In our tests on 28 metals, its plasma frequencies missed the measured ones by 13% in the median and were mostly too high, most of all in the magnets Fe and FeSn, at 1.7 and 2.6 times the measured."}, "notes": ["BoltzTraP2 interpolated the bands from 525 irreducible k-points. The sums over the Fermi surface are at 300 K, without spin–orbit coupling. The plasma frequency is Drude's, unscreened. All electrons are taken to have one mean free path λ, which isn't calculated. Correlations that make electrons heavier are left out."], "structure": {"cell": {"a": 4.11, "c": 13.173}, "sites": [["La", "2a", 0, 0, 0], ["Ag", "2a", 0, 0, 0.3837], ["Ag", "4b", 0, 0.5, 0.241], ["Au", "2a", 0, 0, 0.5928]], "relaxed_in": "r²SCAN", "starting_structure": "a calculated one from the Alexandria database"}, "values": {"plasma_frequency_eV": 4.34, "rms_fermi_velocity_1e5_m_per_s": 6.33, "resistivity_times_mean_free_path_1e-16_ohm_m2": 17.4, "lowest_plasma_frequency_eV": 4.09, "highest_plasma_frequency_eV": 4.8, "resistivity_times_mean_free_path_along_best_axis_1e-16_ohm_m2": 14.1, "resistivity_times_mean_free_path_along_worst_axis_1e-16_ohm_m2": 19.8}, "ground_state": {"method": "r²SCAN", "program": "dft", "energy_above_hull_meV_per_atom": 56, "magnetic_order": "none"}, "notes_on_the_results": {"notes": ["The plasma frequency is 4.09 eV in the ab plane and 4.80 along c, with a root mean square of 4.34. On their own k-mesh, these sums have 0.40 states per eV and atom at the Fermi level.", "The resistivity times λ is 19.8 × 10⁻¹⁶ Ω m² in the ab plane and 14.1 along c, with a harmonic mean of 17.4.", "The remaining notes are on the crystal's structure and ground state.", "Another structure of this formula, one from Alexandria in space group P2_1/m, lies 39 meV per atom below the crystal."]}, "run_times": {"this_property": ["r²SCAN single point with band energies, 4 runs (5 atoms, 400 k-points): from 23 s (bands at 87 k-points) to 61 s (bands at 320 k-points) on 4 vCPUs (Intel Xeon), summing to 2.7 min.", "r²SCAN single point with band energies (5 atoms, 400 k-points, bands at 525 k-points): 15 s on 16 vCPUs (Intel Xeon).", "BoltzTraP2, band interpolation and Boltzmann transport, 3 runs (5 atoms): from 7 s (4 bands, 180 irreducible k-points) to 13 s (5 bands, 87 irreducible k-points) on 4 vCPUs (AMD EPYC), summing to 32 s.", "Together these used 17 vCPU-minutes."]}}